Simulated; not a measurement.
{"formula": "ZrS2", "space_group": "P-3m1", "property": "the electronic and static permittivities, Born charges and optical vibrations at Γ", "method": {"name": "the dielectric response, starting from the crystal as relaxed in r²SCAN", "program": "our DFT code", "run_in": "r²SCAN", "as_run": ["Our DFT code calculated the response to a field and the vibrations at Γ by perturbation theory in r²SCAN, for the relaxed crystal. The k-mesh may be coarse for the vibrations. It wasn't refined further, since a small error in their forces would change the static permittivity by under 4%."], "by_quantity": ["birefringence: r²SCAN, of the electrons alone, at long wavelengths; in size", "refractive index: r²SCAN, of the electrons alone, at long wavelengths"], "in_general": "Perturbation theory gives the electronic permittivity and, except in most magnets, the Born charges. Where it can't take the ground state's functional, another stands in. Harmonic vibrations give the ions' part. Against measurements, r²SCAN's electronic permittivity was typically 5% off (HSE06's 2%), at worst 31% high or 66% low, and the top frequency 3%. Across 120 crystals, r²SCAN's static permittivity was typically 4% off below 20, and 21% above. Our DFT code gives the electrons' response and force constants. A repeat uses VASP. Our own scripts take slopes where runs give only forces or Berry phases, impose symmetry and sum rules, find the modes, and apply Gonze and Lee's formulas."}, "notes": ["Our DFT code calculated the response to a field and the vibrations at Γ by perturbation theory in r²SCAN, for the relaxed crystal. The k-mesh may be coarse for the vibrations. It wasn't refined further, since a small error in their forces would change the static permittivity by under 4%."], "structure": {"cell": {"a": 3.691, "c": 6.101}, "sites": [["Zr", "1a", 0, 0, 0], ["S", "2d", "1/3", "2/3", 0.2355]], "relaxed_in": "r²SCAN", "starting_structure": "a calculated one from the Materials Project"}, "values": {"electronic_permittivity": 7.53, "static_permittivity": 29.9, "refractive_index": 2.744, "birefringence": 0.927, "lowest_optical_vibration_at_Γ_in_cm⁻¹": 158, "highest_vibration_at_Γ_without_the_longitudinal_shift_in_cm⁻¹": 327, "highest_vibration_at_Γ_with_the_longitudinal_shift_in_cm⁻¹": 347}, "notes_on_the_results": {"notes": ["Electronic permittivity ε∞, with the ions held: 9.11 in the plane of a and b and 4.37 along c, with a mean of 7.53. Well below the gap and above the vibrations, the mean gives a refractive index of 2.744, and the birefringence is 0.927, with the lower index for a field along c.", "Born charges in e, as means over directions: Zr +5.11 (principal values +1.79, +6.77 and +6.77), S −2.55 (principal values −3.38, −3.38 and −0.89).", "Static permittivity, with the ions free and the cell held: 42.3 in the plane of a and b and 4.91 along c, with a mean of 29.9. Of the 22.3 that the ions add to the mean, 22.1 comes from the vibration at 158 cm⁻¹ (kinetic energy 59% S and 41% Zr). The polar vibrations' mean frequency, weighted by what each adds and taken over inverse squares, is 159 cm⁻¹.", "Optical vibrations at Γ, without the longitudinal shift, in cm⁻¹: 158* (×2), 253 (×2), 316, 327*. Those marked * are infrared-active. The lowest one's kinetic energy is 59% S and 41% Zr, and the highest one's 59% S and 41% Zr. With the field that a long polar wave brings, the highest frequency in any direction is 347 cm⁻¹."]}, "run_times": {"this_calculation": ["Our DFT code, r²SCAN DFPT Γ-point phonons, permittivity and Born charges with their ground state (3 atoms, 243 k-points, 1,125-point k-mesh for the density and further k-points of its own for the field's response): 34 s on 4 vCPUs (AMD EPYC)."]}}